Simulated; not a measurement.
{"formula": "Sr4BiSbN", "space_group": "Cmcm", "property": "Bader charges", "method": {"name": "r²SCAN+rVV10, with Bader's analysis of the density", "program": "our DFT code", "known_error": "In our tests on over 100 crystals, our DFT code's and VASP's mean charges of an element differed by 0.01 e in the median, and by about 0.3 e at most, in perchlorates, where our DFT code's match a calculation with all the electrons."}, "notes": ["Sites are numbered by element in the order of the structure's list, and are given only where an element's atoms differ by 0.05 e or more.", "A Bader charge is not an oxidation state: in a salt it's usually smaller, and in an alloy it also counts how the atoms share the space.", "Our own script averages the atoms' charges, and gives any maximum of the density on a bond between two like atoms of a non-metal or metalloid to those atoms.", "Electrons between the atoms, as in an electride, count as an atom's unless the density has a maximum there.", "The values leave out spin–orbit coupling."], "caution": "The crystal's structure or ground state is in some doubt; see the notes after the results.", "values": {"mean_charges_e": {"Sr": 1.38, "Bi": -1.82, "Sb": -1.9, "N": -1.8}, "charges_of_unlike_sites_e": {"Sr1": 1.42, "Sr2": 1.41, "Sr3": 1.34}, "mean_basin_volumes_Å3": {"Sr": 20.7, "Bi": 59.1, "Sb": 58.2, "N": 19.9}}, "structure": {"cell": {"a": 7.183, "b": 17.055, "c": 7.18}, "sites": [["Sr", "4c", 0, 0.0864, 0.25], ["Sr", "4c", 0, 0.4106, 0.25], ["Sr", "8d", 0.25, 0.25, 0], ["Bi", "4c", 0, 0.6096, 0.25], ["Sb", "4c", 0, 0.8879, 0.25], ["N", "4c", 0, 0.2505, 0.25]], "relaxed_in": "r²SCAN+rVV10", "starting_structure": "a calculated one from the Alexandria database"}, "ground_state": {"method": "r²SCAN+rVV10", "program": "our DFT code", "energy_above_hull_meV_per_atom": 61, "magnetic_order": "ferromagnetic", "kind_of_order_is_decided_in_this_method": false}, "notes_on_the_results": {"notes": ["The remaining notes are on the crystal's structure and ground state.", "The magnetic order is undecided, since the lowest states are too close to rank with confidence. DFT often gives a metal weak moments that the real one lacks, so this one's may not be real.", "The moments vanish in a run with spin–orbit coupling, so the magnetic order that is given may exist only without it."]}, "run_times": {"this_property": ["Our DFT code, r²SCAN+rVV10 single point with Bader charges (14 atoms, 200 k-points, spin-polarised): 34 s on 16 vCPUs (AMD EPYC)."]}}